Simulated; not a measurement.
{"material": "amorphous SiO₂/largely crystalline HfO₂ with an oxide layer of 75% Mg and 25% Ge", "family": "dipole layers between amorphous silica and largely crystalline hafnia", "design": {"dopant": "Ge", "codopant": "Mg", "share": 75}, "added_cations_1e14_per_cm2": {"Ge": 1.81, "Mg": 5.44}, "method": "Learned potentials made this structure. NEP89 quenched the two films, and PET-MAD relaxed them, and then, with every mass set to 25 u, melted the middle of the stack at 5000 K, held it at 3200 K for 4.5 ps, cooled it to 1400 K in 9 ps and then to 100 K, and relaxed it. r²SCAN at 500 eV (PAW, Γ point, dipole correction) then relaxed it for up to 12 steps, towards 0.12 eV/Å. Atoms tagged 0 stayed where the potentials put them, and those tagged 2 moved as one body. The undoped stacks' and crystalline oxides' values were calculated beforehand in the DFT code, with the same PAW files. A threshold shift is the vacuum step of a blank, which is the same stack with a layer of HfO₂, less this stack's.", "check_against_measurements": "This method missed its check: for six elements, differences between mean shifts were 0.32 V off, where 0.25 was allowed and predicting no change gives 0.44. That supports a large change's direction, and not its size. The other quantities are unchecked. No measured shift was compared for Ge.", "limits": "There is no silicon channel, gate metal or fixed charge, and the layer was put at the interface by hand. The potentials have no explicit long-range electrostatics. PET-MAD's energies favour large dipoles more than r²SCAN's do, so it probably exaggerates differences between layers. The slab's free faces can set its gap. The melt's height is fixed by an assumed volume for each oxide, which the added thickness mostly repeats.", "note": "This is one small glass. Its step scatters from glass to glass by 0.6 to 1.2 V, depending on the layer, so only the mean of many is a prediction. A state's shares are as the DFT code divides it among the atoms, and another division would give other shares.", "zero_of_the_shifts": "The blank only adds HfO₂ to HfO₂, which should shift nothing, yet its vacuum step lies 0.26 ± 0.05 V from that of the stack with no layer, for an unknown cause. So the zero of these shifts is unsure by about that much, and those from the blank were mostly more negative than the measured ones.", "threshold_shift_of_all_cells_V": {"mean": -0.305, "standard_error": 0.086, "cells": 127, "mean_from_the_stack_with_no_layer": -0.042}, "r2SCAN": {"vacuum_step_hafnia_less_silica_eV": -3.529, "slab_gap_eV": 2.233, "highest_filled_state_shares": {"O": 0.95, "Si": 0.03, "Hf": 0.0, "Mg": 0.01, "Ge": 0.0}, "lowest_empty_state_shares": {"O": 0.41, "Si": 0.0, "Hf": 0.57, "Mg": 0.0, "Ge": 0.02}, "threshold_shift_V": 1.869, "largest_force_left_eV_per_angstrom": 0.099, "dopants": {"Ge": {"effective_coordination_number": 3.77, "oxygen_bond_angstrom": 1.771, "share_of_its_oxygens_on_Si": 0.12, "share_of_its_oxygens_on_Hf": 1.0}, "Mg": {"effective_coordination_number": 4.14, "oxygen_bond_angstrom": 2.03, "share_of_its_oxygens_on_Si": 0.52, "share_of_its_oxygens_on_Hf": 0.65}}, "Si_O_Si_bridges": 41, "oxygens_on_one_Si": 14, "O_O_bonds": 0}, "structure_from_the_learned_potentials": {"cell_angstrom": [10.5, 10.5, 28.0], "elements": "O O O O O O Si O O O O Si O Si O O O O O O Si Si O O O Si O O Si Si O O Si O O O Si Si O O O Si O Si O Si O O O O O Si Si Si O O Si Si O Si O Si O Si O O O Si O O O Si O Hf Hf O O Hf O Hf Hf O O Hf O O Hf O O O O O Hf Hf Hf O O O O O O Hf O Hf O O O Hf O Hf O Hf Hf Hf O O Hf O O O O O O Hf O O O O O O O O Hf O O O Hf Hf O O Hf Hf O O Mg Mg Mg O O Ge O O O Mg O O Ge O Mg Mg O O", "tags": "011100101001001010101011100101000010110010110100011001110010010011011101122211221122222221111111222122221222111221111121211112221121122121222111111111111111111111", "positions_angstrom": [[5.513, 0.102, 5.395], [7.696, 2.68, 10.196], [0.533, 5.957, 13.022], [6.416, 7.018, 10.106], [1.048, 9.253, 6.158], [4.401, 6.578, 8.283], [4.393, 3.484, 9.563], [0.268, 1.223, 5.354], [6.046, 0.904, 12.457], [9.171, 1.807, 7.34], [7.974, 6.078, 5.226], [4.649, 1.548, 11.901], [6.774, 4.021, 6.204], [9.333, 6.546, 7.967], [8.881, 0.96, 11.847], [2.059, 8.61, 8.472], [9.441, 0.664, 9.522], [5.366, 3.629, 8.286], [9.165, 6.822, 9.552], [2.837, 3.448, 8.845], [5.226, 7.622, 9.207], [8.251, 4.642, 6.004], [4.998, 4.578, 10.609], [8.127, 8.507, 11.502], [7.388, 2.491, 17.1], [6.03, 10.327, 8.409], [4.247, 4.987, 6.241], [6.775, 0.209, 9.834], [10.263, 1.562, 8.492], [2.402, 8.334, 10.047], [8.074, 7.434, 7.413], [4.642, 2.486, 5.987], [9.298, 1.867, 5.72], [9.106, 3.44, 5.282], [10.132, 3.116, 12.936], [2.879, 0.58, 5.894], [8.089, 1.168, 10.317], [1.616, 5.76, 11.805], [4.71, 0.629, 7.868], [7.489, 8.835, 5.299], [1.066, 2.088, 10.912], [4.408, 0.924, 6.278], [1.791, 7.077, 10.845], [2.06, 10.264, 12.268], [7.22, 0.104, 7.355], [2.98, 8.916, 14.801], [5.75, 8.758, 8.172], [9.016, 5.047, 7.394], [2.831, 7.26, 6.338], [3.001, 5.33, 12.502], [1.838, 9.64, 10.807], [1.318, 0.357, 6.274], [1.547, 7.996, 7.065], [1.429, 3.327, 9.839], [2.236, 7.64, 15.471], [1.188, 4.664, 10.69], [7.268, 7.373, 5.979], [4.265, 6.544, 6.661], [7.355, 8.478, 14.316], [5.257, 3.793, 6.673], [1.049, 0.831, 7.811], [5.874, 7.758, 14.532], [5.643, 7.14, 6.019], [7.098, 10.354, 5.744], [4.529, 2.053, 10.37], [4.052, 8.135, 10.259], [0.276, 7.023, 7.347], [10.405, 1.792, 12.136], [4.531, 2.79, 12.95], [0.236, 3.083, 8.801], [8.124, 0.929, 5.082], [8.023, 7.119, 10.753], [5.038, 0.128, 17.038], [0.413, 1.848, 22.488], [0.413, 7.103, 22.486], [5.666, 3.001, 22.909], [3.614, 2.378, 17.658], [5.278, 3.453, 17.385], [9.167, 8.253, 22.91], [9.164, 9.688, 21.382], [8.397, 7.488, 15.956], [10.419, 7.696, 16.292], [2.158, 8.251, 22.912], [7.413, 7.104, 22.491], [7.413, 0.599, 20.901], [3.912, 0.599, 20.899], [2.163, 4.437, 21.389], [5.664, 8.252, 22.918], [9.164, 5.81, 22.859], [8.081, 5.741, 11.596], [5.583, 9.754, 19.328], [1.539, 7.012, 18.64], [5.603, 8.796, 17.488], [0.537, 0.793, 18.799], [7.706, 2.562, 19.062], [9.109, 4.194, 19.335], [7.417, 3.325, 21.094], [3.913, 5.85, 20.904], [0.416, 5.842, 20.906], [3.677, 8.226, 17.691], [0.415, 3.316, 21.097], [3.913, 7.101, 22.49], [5.66, 0.561, 22.856], [2.162, 9.686, 21.381], [2.18, 2.492, 15.086], [0.413, 8.566, 21.088], [2.166, 5.809, 22.86], [5.665, 4.442, 21.385], [2.39, 9.055, 13.319], [4.265, 0.733, 18.734], [1.112, 1.96, 17.317], [5.663, 9.689, 21.386], [9.167, 4.439, 21.388], [1.635, 8.514, 17.38], [3.94, 4.924, 17.608], [7.45, 0.908, 14.736], [0.729, 6.151, 15.083], [2.333, 10.279, 19.114], [2.161, 2.998, 22.917], [5.8, 7.137, 18.9], [3.914, 3.324, 21.1], [7.319, 3.738, 13.105], [1.711, 4.316, 19.078], [2.242, 3.836, 16.984], [8.547, 6.557, 18.055], [9.162, 0.558, 22.854], [3.914, 8.572, 21.101], [0.413, 0.592, 20.902], [6.244, 7.189, 16.084], [5.73, 2.128, 19.119], [7.412, 5.851, 20.906], [2.269, 10.126, 15.78], [8.315, 0.673, 16.447], [9.164, 3.0, 22.914], [5.661, 5.81, 22.859], [0.794, 0.583, 12.888], [7.414, 1.855, 22.484], [0.171, 5.524, 18.682], [7.412, 8.573, 21.1], [2.162, 0.556, 22.853], [3.912, 1.851, 22.485], [6.32, 2.428, 14.002], [5.253, 3.385, 15.438], [0.404, 4.921, 16.828], [3.248, 3.886, 13.934], [4.67, 6.083, 11.816], [3.756, 6.533, 18.789], [5.416, 6.807, 13.387], [0.087, 9.662, 17.975], [1.26, 1.165, 15.645], [9.113, 5.987, 14.856], [10.101, 0.689, 15.56], [3.42, 0.588, 12.238], [7.648, 9.925, 12.787], [9.034, 1.162, 18.645], [7.7, 9.329, 16.947], [7.159, 6.103, 19.004], [2.351, 4.968, 15.3], [6.992, 4.16, 11.138], [9.044, 4.808, 13.088], [6.432, 4.496, 18.926], [4.61, 8.835, 14.908]]}, "structure_after_r2SCAN": {"cell_angstrom": [10.5, 10.5, 28.0], "elements": "O O O O O O Si O O O O Si O Si O O O O O O Si Si O O O Si O O Si Si O O Si O O O Si Si O O O Si O Si O Si O O O O O Si Si Si O O Si Si O Si O Si O Si O O O Si O O O Si O Hf Hf O O Hf O Hf Hf O O Hf O O Hf O O O O O Hf Hf Hf O O O O O O Hf O Hf O O O Hf O Hf O Hf Hf Hf O O Hf O O O O O O Hf O O O O O O O O Hf O O O Hf Hf O O Hf Hf O O Mg Mg Mg O O Ge O O O Mg O O Ge O Mg Mg O O", "tags": "011100101001001010101011100101000010110010110100011001110010010011011101122211221122222221111111222122221222111221111121211112221121122121222111111111111111111111", "positions_angstrom": [[5.513, 0.102, 5.395], [7.712, 2.657, 10.2], [0.482, 5.954, 12.898], [6.381, 7.0, 10.11], [1.048, 9.253, 6.158], [4.401, 6.578, 8.283], [4.381, 3.45, 9.531], [0.268, 1.223, 5.354], [6.042, 0.871, 12.35], [9.171, 1.807, 7.34], [7.974, 6.078, 5.226], [4.65, 1.512, 11.801], [6.774, 4.021, 6.204], [9.333, 6.546, 7.967], [8.922, 0.94, 11.826], [2.059, 8.61, 8.472], [9.456, 0.647, 9.514], [5.366, 3.629, 8.286], [9.156, 6.811, 9.551], [2.837, 3.448, 8.845], [5.218, 7.63, 9.193], [8.251, 4.642, 6.004], [4.98, 4.522, 10.592], [8.117, 8.487, 11.473], [7.27, 2.404, 16.814], [6.03, 10.327, 8.409], [4.247, 4.987, 6.241], [6.79, 0.19, 9.831], [10.263, 1.562, 8.492], [2.389, 8.353, 10.027], [8.074, 7.434, 7.413], [4.642, 2.486, 5.987], [9.298, 1.867, 5.72], [9.106, 3.44, 5.282], [10.148, 3.073, 12.972], [2.879, 0.58, 5.894], [8.105, 1.147, 10.297], [1.589, 5.768, 11.709], [4.71, 0.629, 7.868], [7.489, 8.835, 5.299], [1.086, 2.087, 10.928], [4.408, 0.924, 6.278], [1.743, 7.103, 10.789], [2.082, 10.252, 12.209], [7.22, 0.104, 7.355], [2.952, 8.838, 14.676], [5.75, 8.758, 8.172], [9.016, 5.047, 7.394], [2.831, 7.26, 6.338], [2.977, 5.351, 12.394], [1.809, 9.68, 10.745], [1.318, 0.357, 6.274], [1.547, 7.996, 7.065], [1.434, 3.312, 9.819], [2.163, 7.579, 15.316], [1.154, 4.667, 10.619], [7.268, 7.373, 5.979], [4.265, 6.544, 6.661], [7.294, 8.384, 14.185], [5.257, 3.793, 6.673], [1.049, 0.831, 7.811], [5.838, 7.631, 14.392], [5.643, 7.14, 6.019], [7.098, 10.354, 5.744], [4.509, 1.99, 10.275], [4.038, 8.127, 10.262], [0.276, 7.023, 7.347], [10.413, 1.776, 12.125], [4.552, 2.78, 12.807], [0.222, 3.075, 8.814], [8.124, 0.929, 5.082], [8.005, 7.096, 10.731], [5.019, 0.086, 16.775], [0.299, 1.741, 22.202], [0.3, 6.996, 22.2], [5.552, 2.894, 22.624], [3.488, 2.277, 17.441], [5.134, 3.382, 17.168], [9.053, 8.145, 22.625], [9.05, 9.58, 21.097], [8.348, 7.406, 15.786], [10.353, 7.598, 16.161], [2.044, 8.143, 22.627], [7.299, 6.997, 22.206], [7.299, 0.491, 20.616], [3.799, 0.491, 20.614], [2.05, 4.33, 21.104], [5.55, 8.145, 22.633], [9.05, 5.703, 22.574], [8.047, 5.712, 11.563], [5.488, 9.664, 19.065], [1.481, 6.909, 18.407], [5.535, 8.729, 17.221], [0.429, 0.729, 18.523], [7.592, 2.498, 18.76], [9.004, 4.11, 19.062], [7.303, 3.218, 20.809], [3.8, 5.742, 20.619], [0.303, 5.734, 20.621], [3.594, 8.212, 17.48], [0.301, 3.208, 20.812], [3.799, 6.993, 22.205], [5.547, 0.453, 22.571], [2.048, 9.578, 21.095], [2.144, 2.425, 14.856], [0.299, 8.458, 20.802], [2.052, 5.701, 22.575], [5.551, 4.334, 21.1], [2.42, 8.979, 13.176], [4.165, 0.631, 18.448], [0.996, 1.846, 17.007], [5.549, 9.582, 21.101], [9.053, 4.332, 21.103], [1.537, 8.465, 17.207], [3.803, 4.828, 17.405], [7.4, 0.758, 14.529], [0.68, 6.082, 14.916], [2.213, 10.178, 18.83], [2.047, 2.89, 22.632], [5.692, 7.063, 18.66], [3.8, 3.216, 20.814], [7.321, 3.658, 13.049], [1.571, 4.198, 18.838], [2.115, 3.715, 16.741], [8.467, 6.48, 17.861], [9.048, 0.451, 22.569], [3.8, 8.465, 20.816], [0.299, 0.484, 20.617], [6.21, 7.048, 15.93], [5.621, 2.036, 18.864], [7.298, 5.744, 20.621], [2.225, 10.067, 15.601], [8.245, 0.572, 16.237], [9.05, 2.893, 22.629], [5.548, 5.703, 22.573], [0.845, 0.576, 12.914], [7.3, 1.747, 22.198], [0.069, 5.45, 18.41], [7.299, 8.465, 20.814], [2.048, 0.448, 22.568], [3.798, 1.743, 22.2], [6.289, 2.365, 13.899], [5.107, 3.378, 15.237], [0.285, 4.786, 16.595], [3.307, 3.899, 13.794], [4.622, 6.116, 11.64], [3.654, 6.474, 18.508], [5.373, 6.668, 13.272], [-0.066, 9.565, 17.815], [1.175, 1.078, 15.298], [9.063, 5.911, 14.712], [10.024, 0.529, 15.344], [3.438, 0.562, 12.209], [7.612, 9.904, 12.729], [8.941, 1.12, 18.388], [7.635, 9.244, 16.77], [7.043, 6.025, 18.747], [2.278, 4.906, 15.126], [6.96, 4.144, 11.082], [9.018, 4.741, 12.993], [6.328, 4.416, 18.663], [4.585, 8.709, 14.819]]}, "run_times": ["melt and quench of 2 cells with the learned potential PET-MAD, 64 runs (162 atoms): 1,965 to 5,062 s each on 4 vCPUs (AMD EPYC, Intel Xeon).", "r²SCAN relaxation, 128 runs (162 atoms): 95 to 1,274 s each on 16 vCPUs (AMD EPYC, Intel Xeon).", "HSE06 single point, 3 runs (162 atoms): 422 to 584 s each on 16 vCPUs (AMD EPYC)."]}